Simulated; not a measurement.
{"formula": "Mg6CdZnO8", "space_group": "P4/mmm", "property": "point defect", "of": {"defect": "Al on Mg's site", "site": ["Mg", "1b", 0, 0, 0.5]}, "method": {"name": "HSE06 supercell at one k-point, with the atoms held where r²SCAN left them after a search in PBEsol, and corrected for its size", "program": "VASP 6.6.1, with our DFT code for the band gap and the permittivities, and pydefect 0.10.1 for the correction"}, "notes": ["Only the nearest neighbours are listed, so longer bonds may be left out.", "The remaining notes are on the crystal's structure and ground state.", "The gap of an oxide of Zn, Cd, In or tetravalent Sn in r²SCAN is often half the real one."], "caution": "Some of these results are doubtful; see the notes after them.", "structure": {"cell": {"a": 4.32, "c": 8.57}, "sites": [["Mg", "1a", 0, 0, 0], ["Mg", "1b", 0, 0, 0.5], ["Mg", "4i", 0, 0.5, 0.2565], ["Cd", "1c", 0.5, 0.5, 0], ["Zn", "1d", 0.5, 0.5, 0.5], ["O", "2e", 0, 0.5, 0.5], ["O", "2f", 0, 0.5, 0], ["O", "2g", 0, 0, 0.25], ["O", "2h", 0.5, 0.5, 0.2651]], "relaxed_in": "r²SCAN", "starting_structure": "a calculated one from the Materials Project"}, "values": {"host_band_gap_eV": 2.96, "stable_charges": [1, 0], "transition_levels": [{"charges": "+1/0", "above_valence_band_eV": 2.94, "below_conduction_band_eV": 0.02, "kind": "shallow donor"}]}, "ground_state": {"method": "r²SCAN", "program": "our DFT code", "energy_above_hull_meV_per_atom": 79, "magnetic_order": "none"}, "notes_on_the_results": {"notes": ["Charges from +1 to −1 were calculated, in a supercell of 80 atoms whose images lie 9.6 Å apart. There, at one mean-value k-point, away from Γ, VASP relaxed 13 defect structures with PBEsol, and then, with r²SCAN, the best at each charge that the defect held. A relaxation stops, often at its first step in the second functional, once it is predicted to gain under 4 meV more in the first or 8 meV in the second, and that gain is counted. One that runs out of steps may have up to 50 meV left. The size correction (after Kumagai and Oba) uses a static permittivity of 12.9 to 15.3 by axis. Of three sites it is on the one that is lowest at a charge of +1, by 0.00 and 0.03 eV in PBEsol. Its other charges were started only there, and on another site its levels may differ.", "VASP then ran HSE06 on two of the defect's structures and on the perfect cell, with the atoms held. Those are the states that were stable in r²SCAN or might become so, and the hybrid hasn't tested any other charge. The valence-band top is the perfect cell's highest level, moved by r²SCAN's step from its k-point to the true top, and the gap of 3.0 eV is HSE06's by our DFT code.", "As the Fermi level rises through the gap, the defect's charge goes from +1 to 0. (+1/0) is shallow: no deeper state of its electron was found, and a hydrogen-like model with a calculated band mass of 0.3 free-electron masses binds it by roughly 0.019 eV. No negative state was found to be stable in the gap.", "Counting from the valence-band top, the study from r²SCAN's energies, in the same gap, has (+1/0) shallow, about 0.019 eV from the conduction-band bottom by a hydrogen-like model.", "At a charge of +1, it has 6 O at 1.99 to 2.02 Å, where Mg had 6 O at 2.15 Å.", "In HSE06 some of the charge is in a band at a charge of 0, so that state is left out.", "At a charge of −1 the extra electrons spread widely from each of the search's usual starting structures that settled in PBEsol, whose conduction band lies too low. So four distorted starting structures were relaxed again at a k-point where that band lies 1.18 eV higher. The lowest structure that kept those electrons localised was relaxed in r²SCAN at the usual k-point, and kept them there too.", "These further numbers aren't settled. A state at a charge of 0 isn't counted, since some of the charge is in a band. If it is counted, then by HSE06's own states, at +1 and 0, (+1/0) lies 0.61 eV inside the conduction band. The energy of so spread an electron depends on the cell. At its one k-point, the perfect crystal's lowest empty level lies 0.94 eV above the conduction-band bottom, and the electron gains up to 0.16 eV by exchange with itself.", "A shallow level's depth isn't the hybrid's own, since the model takes its mass and permittivity from the study in r²SCAN. HSE06 often makes so wide a gap too narrow, by a few tenths of an eV or, in the widest, by over 2 eV, so levels may lie further from one edge or both than is given, and one just inside the true gap may be missed.", "Another form of this crystal is 1 meV per atom lower, so this one may be unstable to a distortion that this supercell can't hold."], "on_the_method": {"known_error": "Twenty donors' levels were 0.13 eV from measured ones on average, but the eight deeper than 0.1 eV were 0.3 off and the worst 1.2."}}, "run_times": {"this_property": ["Our DFT code, r²SCAN single point (16 atoms, 64 k-points): 8 s on 4 vCPUs (Intel Xeon).", "Our DFT code, HSE06 single point (16 atoms, 64 k-points): 21 s on 16 vCPUs (Intel Xeon).", "Our DFT code, r²SCAN single point with band energies (16 atoms, 128 k-points, bands at 4 k-points): 10 s on 4 vCPUs (Intel Xeon).", "Our DFT code, r²SCAN DFPT Γ-point phonons, permittivity and Born charges with their ground state (16 atoms, 64 k-points, further k-points of its own for the field's response): 37 s on 16 vCPUs (AMD EPYC).", "pydefect, finite-size charge corrections, 14 runs: 2 to 3 s each on 4 vCPUs, summing to 37 s.", "Its runs, timed or not, include those on the perfect crystal, and the semilocal search for the defect's structures."]}}